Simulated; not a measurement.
{"formula": "MnNi2Al3", "space_group": "P4/mmm", "property": "surface energy and work function", "of": {"face": "(1 0 0)", "termination": "half a plane of MnNi2, with 3 Al at 1.41 Å beneath it as cut"}, "method": {"name": "r²SCAN on a slab", "program": "dft", "known_error": "In our r²SCAN tests on four faces of Fe and Ni, work functions were 0.25 to 1.0 eV too low, and Fe's mean surface energy matched measurement; other magnets' are untested."}, "notes": ["The slab was started in the crystal's magnetic order, and no other was tried at the face.", "The surface stress is rough: in our test on one face of a metal, it went from 0.8 to 1.9 N/m with the mesh and the thickness.", "The moments are sizes, for each element's outermost atoms, however deep those lie. Each is within a sphere whose radius is about 0.4 of its atom's shortest bond, so a change in that bond at the face changes the value by that alone.", "The cut leaves half of one plane on each side, and a face that ends in a whole plane can have very different values.", "The cut breaks 30.3 Ni–Al (2.47 to 2.48 Å), 15.2 Mn–Al (2.65 Å), 11.4 Al–Al (2.83 Å), 11.4 Ni–Ni (2.83 to 2.90 Å) and 3.8 Mn–Mn (2.83 Å) bonds per nm², for the two new faces together.", "The slab is bare and stoichiometric. A learned potential (PET-OMat) chose its cut and starting positions, from which r²SCAN relaxed it. A reconstruction may have been missed, and no other thickness was tried.", "The remaining notes are on the crystal's structure and ground state.", "r²SCAN can give a metal moments that are too large, or that the real one lacks, and can choose the wrong order."], "caution": "The crystal's structure or ground state is in some doubt; see the notes after the results.", "values": {"surface_energy_J_per_m2": 2.28, "work_function_eV": 4.36, "tensile_surface_stress_averaged_over_directions_N_per_m": 1.9, "outer_atoms_move_out_from_slab_middle_A": {"Mn": -0.04, "Ni": -0.19}, "moment_within_spheres_of_topmost_atoms_μB": {"Mn": 3.92}, "their_moment_within_spheres_in_the_crystal_μB": {"Mn": 3.11}}, "structure": {"cell": {"a": 2.83, "c": 9.317}, "sites": [["Mn", "1a", 0, 0, 0], ["Ni", "2g", 0, 0, 0.3445], ["Al", "1d", 0.5, 0.5, 0.5], ["Al", "2h", 0.5, 0.5, 0.1869]], "relaxed_in": "r²SCAN", "starting_structure": "a calculated one from the Alexandria database", "slab": {"atoms": 48, "thickness_A": 11.3, "surface_cell": {"a": 2.83, "b": 18.63, "gamma": 90.0}}}, "ground_state": {"method": "r²SCAN", "program": "dft", "energy_above_hull_meV_per_atom": 8, "magnetic_order": "ferromagnetic", "kind_of_order_is_decided_in_this_method": false}, "notes_on_the_results": {"notes": ["Another cut of this face gives 2.31 J/m², as the mean of its two sides.", "Another cut of this face gives 2.23 J/m².", "The remaining notes are on the crystal's structure and ground state.", "The magnetic order is undecided, since the lowest states are too close to rank with confidence."]}, "run_times": {"this_property": ["The learned potential PET-OMat, first guess at the structure, which DFT may not use (6 atoms): 8 s on 4 vCPUs (AMD EPYC).", "The learned potential PET-OMat, screening and relaxations of candidate slabs, 3 runs (at most 96 atoms): from 23 s (1 face) to 2.5 min (14 faces) on 16 vCPUs (AMD EPYC), summing to 3.9 min.", "r²SCAN relaxation in a fixed cell, 6 runs (spin-polarised, cell with vacuum): from 22 s (12 atoms, 169 k-points, 4 steps) to 4.3 min (48 atoms, 26 k-points, 5 steps) on 16 vCPUs (Intel Xeon), summing to 9.0 min.", "r²SCAN single point, 10 runs (spin-polarised): from 10 s (6 atoms, 2,760 k-points) to 2.0 min (48 atoms, 60 k-points, cell with vacuum) on 16 vCPUs, summing to 7.5 min.", "Together these used 5.4 vCPU-hours.", "These runs were for 6 cuts of its faces together."]}}